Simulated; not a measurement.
{"title": "CH₃* → CH₃(g), at a surface Si atom on otherwise H-covered 3C-SiC(001)-2×1", "sort": "desorption of a radical", "process": "epitaxy on 3C-SiC from the vapour, or its doping, pretreatment or contamination", "equation": "CH₃* → CH₃(g)", "surface": "H-covered 3C-SiC(001)-2×1: rows of dimers, eight to a cell, on the face that ends in Si. Each dangling bond bears H, except at the reacting site. The site is the two atoms of one dimer (Si and Si), of which the first bears CH₃ and the second H. The step takes place at the first of those two atoms. In the equation, * marks a group on the surface.", "series": [{"series": "desorption of a radical, as the crystal changes (reaction: CH₃* → CH₃(g); face: (001)-2×1; cover of the other sites: H; other atom's group: H)", "what_changes": "the crystal", "here": "3C-SiC, at a surface Si atom"}, {"series": "desorption of a radical, as the reaction changes (crystal: 3C-SiC; face: (001)-2×1; cover of the other sites: H; other atom's group: H; at a surface Si atom)", "what_changes": "the reaction", "here": "CH₃* → CH₃(g)"}], "method": {"slab": "The slab has 7 atomic layers, and was built at the bulk's r²SCAN+rVV10 lattice constants. Its lowest two layers are held, as is the underside's ending of H on dimers. The top's reconstruction and cover were chosen, and weren't tested against others. For this record DFT relaxed all but the 48 held atoms of the slab's 147 (Si₆₄C₄₉H₃₄), in a periodic cell of 12.31 by 12.31 Å at 90° (1.52 nm²) that is 22.5 Å high.", "dft": "Plane-wave PAW DFT in our DFT code, with a cutoff of 510 eV (around which the plane waves fade out), a 2×2 mesh of k-points shifted from Γ by 0.5 and 0.5 of a step, Gaussian smearing of 0.02 eV and a dipole correction. Each gas is one molecule in a box, at the same cutoff. Structures were converged on r²SCAN+rVV10's own forces, to 0.03 eV/Å unless a doubt says otherwise, by our optimiser, in which a learned potential only chooses the next point. Each energy is then a single point with a search for lower electronic states, magnetic ones included. The values in HSE06-D3(BJ), rev-vdW-DF2, RPBE and ωB97M-V are such single points on r²SCAN+rVV10's structures, and not those methods' own minima or saddles. RPBE has no dispersion term, so can put a state that dispersion binds, as it does a large adsorbed molecule, far too high.", "search": "Where a state's sites or forms were searched, that was done with the potential PET-MAD (PET-MAD-S 1.6, learned from r²SCAN without spin), with D3(BJ) added. DFT relaxed the lowest few, and its lowest is given, passing over any that were seen to have split or swapped atoms. A lower form may exist."}, "known_errors": ["Too few measurements were found to check this sort of step. Against the measured barrier to methyl's desorption from GaAs(001), whose face and coverage needn't be ours, r²SCAN+rVV10 was 0.37 eV too low (19% of its size). On the same structures the error was 0.26 eV (13%) in HSE06-D3(BJ), 0.36 eV (18%) in rev-vdW-DF2, 0.74 eV (38%) in RPBE.", "On our structures, mostly of non-metals, VASP's single points repeated 133 of r²SCAN+rVV10's barriers to 0.008 eV on average (1% of their mean size), and 159 reaction energies to 0.012 eV (1%). A finer k-mesh moved such values by under 0.01 eV on average (under 1%), and by 0.17 eV at most.", "Energies are electronic ones, extrapolated to no smearing, with no zero-point, thermal or entropy terms and no spin–orbit coupling. They hold for this slab and coverage, and the slab's size wasn't varied for this case."], "values": [{"quantity": "desorption energy", "definition": "The energy that it takes to break the Si–C bond and carry the radical to the gas, with the surface relaxed before and after. No path between the two was calculated.", "eV": {"r²SCAN+rVV10": 3.41, "HSE06-D3(BJ)": 3.68, "rev-vdW-DF2": 3.52, "RPBE": 3.0, "ωB97M-V": 3.83}, "agreement": "The slab's 4 methods with dispersion agree on the sign, and span 0.42 eV, or 12% of r²SCAN+rVV10's value. RPBE, without dispersion, has the same sign as r²SCAN+rVV10."}], "states": {"about": "All of these are r²SCAN+rVV10's, unless a key names another method. An atom's number is its place in the cell, and a bonded neighbour is any atom within about 1.3 times the sum of the covalent radii, which at a saddle can be a mere contact. Bader's charges are left out where their basins were doubtful, and on a slab with covalent bonds between like atoms, where their signs can mislead. Löwdin's are on another scale, and are too positive by the electrons that their orbitals miss, as their mean shows. Atoms' moments are Hirshfeld's. A slab's gap and edges are those of the whole thin slab at its k-points, surface states and underside included, so they aren't the material's own. Those points omit Γ, so they can overstate even the slab's gap, and serve only to compare states. Where a molecule has no bound empty level, its LUMO is a state of its box. The dipole is the whole cell's, and is positive where its positive end is on top.", "each": [{"state": "the surface before", "formula": "Si₆₄C₄₉H₃₄", "forms_relaxed_by_dft": 2, "bonded_neighbours_Å": {"Si11": "C144 1.88, C23 1.90, C27 1.90, Si12 2.37", "C144": "H147 1.09, H145 1.09, H146 1.09, Si11 1.88"}, "loewdin_charges_e": {"Si11": 0.82, "C144": -0.75, "mean of all atoms": 0.04}, "gap_eV": {"r²SCAN+rVV10": 2.49, "HSE06-D3(BJ)": 3.04}, "band_edges_from_the_vacuum_eV": {"r²SCAN+rVV10": {"highest_filled": -5.4, "lowest_empty": -2.91}, "HSE06-D3(BJ)": {"highest_filled": -5.73, "lowest_empty": -2.69}}, "dipole_e_Å": 0.22, "positions_Å": "Si11 6.52 6.16 13.84; Si12 8.89 6.16 13.77; C23 6.17 4.62 12.78; C27 6.17 7.70 12.78; C144 5.88 6.16 15.61; H145 5.28 5.27 15.82; H146 6.73 6.16 16.29; H147 5.27 7.03 15.82"}, {"state": "the surface after", "formula": "Si₆₄C₄₈H₃₁", "forms_relaxed_by_dft": 2, "bonded_neighbours_Å": {"Si11": "C23 1.89, C27 1.89, Si12 2.39"}, "loewdin_charges_e": {"Si11": 0.49, "mean of all atoms": 0.04}, "moments_muB": {"cell": 1.0, "Si11": 0.58}, "gap_eV": {"r²SCAN+rVV10": 1.61, "HSE06-D3(BJ)": 2.01}, "band_edges_from_the_vacuum_eV": {"r²SCAN+rVV10": {"highest_filled": -5.09, "lowest_empty": -3.47}, "HSE06-D3(BJ)": {"highest_filled": -5.32, "lowest_empty": -3.32}}, "dipole_e_Å": 0.11, "positions_Å": "Si11 6.50 6.15 13.79; Si12 8.89 6.16 13.79; C23 6.17 4.61 12.76; C27 6.17 7.71 12.75"}, {"state": "CH₃ in the gas", "formula": "CH₃", "bonded_neighbours_Å": {"C1": "H4 1.08, H3 1.08, H2 1.08"}, "loewdin_charges_e": {"C1": -0.48, "mean of all atoms": 0.04}, "moments_muB": {"molecule": 1.0, "C1": 0.82}, "homo_lumo_gap_eV": {"r²SCAN+rVV10": 3.84, "HSE06-D3(BJ)": 4.4}}]}, "run_times": ["relaxations with the learned potential PET-MAD and D3(BJ), 2 runs (143 to 147 atoms): 43 to 44 s each on 8 vCPUs (AMD EPYC).", "r²SCAN+rVV10 relaxation in our DFT code, with the learned potential PET-MAD choosing the steps, 4 runs (143 to 147 atoms): 70 to 427 s each on 16 vCPUs (AMD EPYC, Intel Xeon).", "r²SCAN+rVV10 single point in our DFT code, with a search for lower electronic states, 4 runs (143 to 147 atoms): 98 to 233 s each on 16 vCPUs (AMD EPYC, AMD EPYC 9755, Intel Xeon).", "rev-vdW-DF2 single point in our DFT code, with a search for lower electronic states, 2 runs (143 to 147 atoms): 98 to 119 s each on 16 vCPUs (AMD EPYC, Intel Xeon).", "RPBE single point in our DFT code, with a search for lower electronic states, 2 runs (143 to 147 atoms): 76 to 135 s each on 16 vCPUs (AMD EPYC, AMD EPYC 9755).", "HSE06-D3(BJ) single point in our DFT code, with a search for lower electronic states, 2 runs (143 to 147 atoms): 773 to 819 s each on 16 vCPUs (AMD EPYC).", "ωB97M-V single point in our DFT code, with a search for lower electronic states, 2 runs (143 to 147 atoms): 2,572 to 3,600 s each on 16 vCPUs (AMD EPYC, Intel Xeon).", "r²SCAN+rVV10 relaxation of a molecule in our DFT code, with the learned potential PET-MAD choosing the steps (4 atoms): 38 s on 8 vCPUs (AMD EPYC).", "r²SCAN+rVV10 single point of a molecule in our DFT code, with a search for lower electronic states (4 atoms): 19 s on 8 vCPUs (AMD EPYC).", "rev-vdW-DF2 single point of a molecule in our DFT code, with a search for lower electronic states (4 atoms): 12 s on 8 vCPUs (AMD EPYC).", "RPBE single point of a molecule in our DFT code, with a search for lower electronic states (4 atoms): 8 s on 8 vCPUs (AMD EPYC).", "HSE06-D3(BJ) single point of a molecule in our DFT code, with a search for lower electronic states (4 atoms): 12 s on 8 vCPUs (AMD EPYC).", "ωB97M-V single point of a molecule in our DFT code, with a search for lower electronic states (4 atoms): 27 s on 8 vCPUs (AMD EPYC)."]}